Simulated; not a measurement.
{"formula": "Al2Ge2O7", "space_group": "C2/c", "property": "core-level shift in X-ray photoemission", "of": {"line": "Ge 3d", "reference": "germanium, in space group 227"}, "method": {"name": "r²SCAN without spin–orbit coupling, with a core electron taken out of one atom in a supercell of 88 atoms, and the valence electrons relaxed (ΔSCF). Our own script subtracts the reference crystal's result", "program": "VASP 6.6.1, with our DFT code and pydefect 0.10.1 for a charged supercell's images", "known_error": "In our tests on 16 lines of oxides with a gap, 11 shifts were 0.4 to 1.5 eV above the measured ones, by 1.1 on average, and the others, which were Ti's and those of the narrow-gap Bi₂O₂Se, were up to 0.8 below them."}, "notes": ["The hole leaves the supercell charged. The screening part includes a correction of +0.69 eV for its periodic images, with the electrons' permittivity of 2.9 to 3.0 that our DFT code gives in r²SCAN.", "Where Ge is bonded to oxygen or fluorine, as here, its line is less sure than usual. In our tests on oxides, a second code's shifts differed from VASP's by 0.3 to 0.5 eV.", "Counted from the valence band's top, as the known error's measurements of such crystals are too, a shift tells as much of that top as of the atom's charge. Counted from the Fermi level, as most spectra are, the line would lie higher by up to that top's real distance from the conduction band. The top is r²SCAN's, whose error differs between kinds of state, so a small shift between two crystals with unlike tops may be the functional's.", "The reference is counted from its valence band's top, so the shift is higher than it would be from its Fermi level, by up to its gap. The reference's hole is corrected for its periodic images, and that is subtracted with it.", "A positive shift is a higher binding energy than the reference's. The initial-state part is from the level's depth in the ground state, and the screening part is positive where the hole is screened less well than in the reference. Satellites, vibrations and surfaces are left out.", "The level's depth is from the crystal's own cell, and the screening part from two runs of the supercell with the same settings, with the hole and without. There the hole's atom is a species of its own, and the others may have softer PAW files.", "The reference was calculated at its measured structure.", "The remaining notes are on the crystal's structure and ground state.", "The gap in r²SCAN is typically 20 to 30% too narrow, by our tests."], "values": {"binding_energy_from_the_valence_band_top_eV": 28.84, "binding_energy_shift_eV": -0.52, "initial_state_part_eV": -1.97, "screening_part_eV": 1.45, "counted_from": "the valence band's top", "reference_counted_from": "the valence band's top"}, "structure": {"cell": {"a": 7.159, "b": 7.742, "c": 9.716, "beta": 110.5}, "sites": [["Al", "8f", 0.1706, 0.0769, 0.4788], ["Ge", "8f", 0.2406, 0.2518, 0.7945], ["O", "4e", 0, 0.6657, 0.25], ["O", "8f", 0.1008, 0.0831, 0.1026], ["O", "8f", 0.2111, 0.2723, 0.3714], ["O", "8f", 0.2135, 0.4314, 0.1016]], "relaxed_in": "r²SCAN", "starting_structure": "a measured one from the Crystallography Open Database"}, "ground_state": {"method": "r²SCAN", "program": "our DFT code", "energy_above_hull_meV_per_atom": 28, "magnetic_order": "none"}, "run_times": {"this_property": ["Our DFT code, r²SCAN DFPT permittivity and Born charges with their ground state (22 atoms, 45 k-points, 45-point k-mesh for the density and further k-points of its own for the field's response): 11 s on 16 vCPUs (AMD EPYC).", "Our DFT code, r²SCAN DFPT permittivity and Born charges with their ground state (2 atoms, 9×9×9 k-mesh, 9×9×9 k-mesh for the density and further k-points of its own for the field's response): 6 s on 4 vCPUs (AMD EPYC).", "pydefect, image-charge correction, 2 runs: 1 to 3 s each on 4 vCPUs (AMD EPYC).", "Its runs, timed or not, include those on its reference."]}}